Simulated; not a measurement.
{"formula": "Gd2Mo3O12", "space_group": "Pba2", "property": "Mössbauer parameters", "of": {"nucleus": "155Gd"}, "method": {"name": "r²SCAN", "program": "dft", "known_error": "In our tests its isomer shifts missed 17 measured ones by 0.02 mm/s on average, of a range of 0.7."}, "notes": ["The parameters are for atoms at rest. Velocities are for the γ ray of 86.5 keV. The coupling is eQVzz, for the ground level's tabulated quadrupole moment Q of +1270 mb (Stone, IAEA, INDC(NDS)-0833, 2021). A site's number counts its element's sites in the structure's order.", "The isomer shift is against a source in SmPd₃, from the density at the nucleus by a straight line that is fitted to the measured shifts of 17 sites. Thirteen of those sites are in closely related silicides, and none is in an oxide. In our tests on three metals, Vzz was 0.4 to 1.6 times the measured one.", "Spin–orbit coupling is left out, which can move the gradients at and beside Gd. In our tests it moved some heavy elements' by next to nothing, and Bi's in Bi₂Se₃ by over half.", "The gradients are those of the magnetic state, whose order, uneven filling of the orbitals or slight distortion can give a site a gradient or an asymmetry that the structure's symmetry forbids.", "The remaining notes are on the crystal's structure and ground state.", "A real form can lie above another if it is made at high pressure or temperature. DFT can also misrank two forms, as r²SCAN puts rutile above anatase, and hcp Co above bcc.", "In a wide-gap oxide of Ti, V, Nb, Ta, Mo or W, the gap in r²SCAN is typically 0 to 15% below the measured edge of absorption, by our tests.", "r²SCAN can choose the wrong magnetic order, or give one to a crystal that really has none."], "caution": "The crystal's structure or ground state is in some doubt; see the notes after the results.", "values": {"sites": {"Gd1": {"isomer_shift_mm_per_s": 0.57, "quadrupole_coupling_mm_per_s": -5.12, "Vzz_1e21_V_per_m2": -11.6, "asymmetry": 0.07, "Vzz_axis": "at 30° to its shortest bond (to O)"}, "Gd2": {"isomer_shift_mm_per_s": 0.57, "quadrupole_coupling_mm_per_s": -5.39, "Vzz_1e21_V_per_m2": -12.3, "asymmetry": 0.27, "Vzz_axis": "at 49° to its shortest bond (to O)"}}, "mean_isomer_shift_mm_per_s": 0.57}, "structure": {"cell": {"a": 10.405, "b": 10.445, "c": 10.711}, "sites": [["Gd", "4c", 0.0075, 0.1886, 0], ["Gd", "4c", 0.1888, 0.5048, 0.4744], ["Mo", "4c", 0.0031, 0.7931, 0.38], ["Mo", "4c", 0.2056, 0.5122, 0.0936], ["Mo", "4c", 0.242, 0.7573, 0.7367], ["O", "4c", 0.0066, 0.3718, 0.4279], ["O", "4c", 0.0223, 0.1958, 0.2184], ["O", "4c", 0.1142, 0.3877, 0.0283], ["O", "4c", 0.1162, 0.1172, 0.4564], ["O", "4c", 0.1233, 0.829, 0.8305], ["O", "4c", 0.1288, 0.9942, 0.0483], ["O", "4c", 0.1451, 0.182, 0.8351], ["O", "4c", 0.1697, 0.6441, 0.6373], ["O", "4c", 0.1567, 0.6643, 0.0421], ["O", "4c", 0.1585, 0.8458, 0.4175], ["O", "4c", 0.1833, 0.3748, 0.6435], ["O", "4c", 0.1925, 0.5107, 0.2566]], "relaxed_in": "r²SCAN", "starting_structure": "a calculated one from the Open Quantum Materials Database"}, "ground_state": {"method": "r²SCAN", "program": "dft", "energy_above_hull_meV_per_atom": 9, "magnetic_order": "antiferromagnetic", "kind_of_order_is_decided_in_this_method": false}, "notes_on_the_results": {"notes": ["No hyperfine field is given, since in our tests at Eu and Gd its contact part was 3 to 8 times the whole measured field.", "The remaining notes are on the crystal's structure and ground state.", "The crystal lies 9 meV per atom above another structure of this formula, a measured one (COD 4002087) in space group C2/c.", "The magnetic order is undecided, since the lowest states are too close to rank with confidence."]}, "run_times": {"this_property": ["r²SCAN single point with electric field gradients (68 atoms, 36 k-points, spin-polarised): 8.5 min on 16 vCPUs (AMD EPYC)."]}}